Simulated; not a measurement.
{"formula": "CeMg2Ag4", "space_group": "I4/mmm", "property": "relaxed structure and formation energy", "method": {"name": "r²SCAN", "program": "dft", "known_error": "On alloys and other crystals with few anions or none in our tests, it missed measured formation enthalpies by 0.05 eV per atom and volumes by 1.5% on average. Its competing phases and elements may have used any of our builds. Put on one zero, their energies agreed within 0.13 meV per atom in nine of ten, but about one magnetic run in fifty ended in another state."}, "notes": ["A learned potential took the relaxation's first steps, and DFT finished it. No distortion of lower symmetry was looked for, except any that an order of spins or orbitals brings, so the crystal may be unstable against one.", "The hull is built from a list of measured and predicted phases of these elements, in the same method. Most of those were relaxed by a learned potential and then loosely by DFT, which in a few left the potential's cell as it was.", "In our tests the cohesive energies of 22 transition metals missed by 0.4 eV per atom on average, and a compound carries its elements' errors in proportion.", "The states at the Fermi level are averaged over about 0.1 eV.", "The formation energy is relative to fcc Ce, hcp Mg and fcc Ag.", "Our list of phases has no other structure of this formula, so none was compared.", "r²SCAN leaves the 4f electron of trivalent Ce at the Fermi level, which can make an insulator a metal. A partly filled 4f shell has several states in r²SCAN, and a calculation can end in one that is up to 0.1 eV per atom above the lowest.", "r²SCAN can give a metal moments that are too large, or that the real one lacks, and can choose the wrong order.", "The moment on Ce is the spin alone, without the orbital moment, which opposes the spin and is usually larger."], "structure": {"cell": {"a": 7.139, "c": 5.645}, "sites": [["Ce", "2a", 0, 0, 0], ["Mg", "4d", 0, 0.5, 0.25], ["Ag", "8h", 0.3051, 0.3051, 0]], "relaxed_in": "r²SCAN", "before_relaxation": {"source": "a calculated one, made by putting other elements into a structure from the Materials Project or the Crystallography Open Database and relaxing it with the learned potential PET-OMat", "space_group": "I4/mmm", "cell": {"a": 7.222, "c": 5.692}, "sites": [["Ce", "2a", 0, 0, 0], ["Mg", "4d", 0, 0.5, 0.25], ["Ag", "8h", 0.305, 0.305, 0]]}}, "values": {"formation_energy_eV_per_atom": -0.235, "energy_above_hull_meV_per_atom": 0, "cohesive_energy_eV_per_atom": 2.93, "band_gap_eV": 0.0, "states_at_fermi_level_per_eV_per_atom": 0.57, "unenhanced_sommerfeld_coefficient_mJ_per_K2_per_mol_of_atoms": 1.34, "density_g_per_cm3": 7.16, "volume_Å3_per_atom": 20.55, "magnetic_order": "antiferromagnetic", "kind_of_order_is_decided_in_this_method": true, "net_moment_μB_per_formula_unit": 0.0, "dimensions_of_bonding": 3, "is_polar": false, "nearest_neighbours_Å": {"Ag–Ag": 2.78, "Mg–Mg": 2.82, "Ce–Ag": 3.08}, "neighbours": {"Ce": "12 Ag (4 at 3.08 and 8 at 3.44 Å)", "Mg": "2 Mg at 2.82 Å and 8 Ag at 2.94 Å", "Ag": "4 Ag (2 at 2.78 and 2 at 3.03 Å), 4 Mg at 2.94 Å and 3 Ce (1 at 3.08 and 2 at 3.44 Å)"}, "shortest_distances_of_other_pairs_Å": {"Ce–Mg": 3.84}, "lowest_mixture_of_other_formulas": [{"formula": "Ce4Mg3Ag10", "space_group": "Cmce", "share_of_atoms": 0.486, "formation_energy_eV_per_atom": -0.237, "structure_is_by_analogy": true}, {"formula": "MgAg", "space_group": "Pm-3m", "share_of_atoms": 0.314, "formation_energy_eV_per_atom": -0.211, "structure_is_from": "the Materials Project"}, {"formula": "Ce2Mg3Ag9", "space_group": "C222", "share_of_atoms": 0.2, "formation_energy_eV_per_atom": -0.222, "structure_is_by_analogy": true}], "energy_above_that_mixture_meV_per_atom": -10}, "notes_on_the_results": {"notes": ["The relaxed crystal is itself among the listed phases, one from Alexandria."]}, "run_times": {"relaxation_and_ground_state": ["The learned potential PET-MAD, first guess at the structure, which DFT may not use (7 atoms): 17 s on 4 vCPUs (AMD EPYC).", "r²SCAN single point, 7 runs (spin-polarised): from 31 s (7 atoms, 4×4×4 k-mesh) to 2.2 min (7 atoms, 9×9×9 k-mesh) on 4 vCPUs (Intel Xeon), summing to 11 min.", "r²SCAN single point, 4 runs (spin-polarised, light settings): from 48 s (14 atoms, 160 k-points) to 1.8 min (28 atoms, 96 k-points) on 16 vCPUs (Intel Xeon), summing to 5.0 min.", "r²SCAN single point (14 atoms, 360 k-points, spin-polarised): 11 min on 32 vCPUs (Intel Xeon).", "r²SCAN relaxation, 2 runs (7 atoms, spin-polarised): 42 s (256 k-points, 5 steps) and 67 s (9×9×9 k-mesh, 4 steps) on 16 vCPUs (Intel Xeon).", "r²SCAN single point (7 atoms, 7×7×7 k-mesh, light settings): 11 s on 4 vCPUs (Intel Xeon).", "r²SCAN single point, with its SCF unconverged (14 atoms, 360 k-points, spin-polarised): 6.8 min on 16 vCPUs (Intel Xeon).", "r²SCAN single point with band energies, with its SCF unconverged, 4 runs (14 atoms, 360 k-points, bands at 230 k-points, spin-polarised): 7.2 to 15 min each on 16 vCPUs (Intel Xeon), summing to 45 min.", "r²SCAN single point with band energies, 2 runs (14 atoms, 360 k-points, bands at 230 k-points, spin-polarised): 14 to 17 min each on 32 vCPUs (Intel Xeon).", "Together these used 39 vCPU-hours."]}}